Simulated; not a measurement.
{"series": "The ions of OsX2, in the gas", "what_changes": "the ligand X", "about": "These values are gathered from the members' own records, and the series may have further members that aren't given here. A pair of members is compared in the methods that have both. The methods disagree on it if two put it in opposite orders, each by more than any stated margin, and it's otherwise too close to tell if one is within that margin. Signs are counted likewise. A percentage is null where the mean size is within the margin. Agreement between methods doesn't show that they're right.", "quantities": [{"quantity": "the vertical ionisation energy, in eV", "methods_and_checks": ["Single points in PySCF, in a triple-zeta basis with diffuse functions (quadruple zeta for CCSD(T)), on ωB97X-D3(BJ) structures, with a shared spin–orbit shift and, unless the value is vertical, zero-point energy. A member may never have been made. The check that follows covers only the members that are marked as within it. On 24 measured vertical ionisation energies of transition metals' compounds (d⁰ and d¹⁰ halides and oxides, metallocenes and two carbonyls), ωB97M-V is off by a mean of 0.22 eV (2.3%), which passes the limit of 5% that was set beforehand, as do its trends."], "members": [{"member": "OsCp2 (X = Cp)", "note": "It's within the check.", "ωB97M-V": 6.9, "PBE0-D3(BJ)": 6.96, "r²SCAN-D4": 7.0, "B2GP-PLYP-D3(BJ)": 7.13}, {"member": "OsH2 (X = H)", "ωB97M-V": 8.38, "PBE0-D3(BJ)": 8.35, "r²SCAN-D4": 8.43, "B2GP-PLYP-D3(BJ)": 8.38, "CCSD(T)": 8.29}, {"member": "OsMe2 (X = Me)", "ωB97M-V": 7.51, "PBE0-D3(BJ)": 7.39, "r²SCAN-D4": 7.41, "B2GP-PLYP-D3(BJ)": 7.54, "CCSD(T)": 7.56}, {"member": "OsF2 (X = F)", "ωB97M-V": 10.17, "PBE0-D3(BJ)": 10.0, "r²SCAN-D4": 9.9, "B2GP-PLYP-D3(BJ)": 10.08, "CCSD(T)": 9.93}, {"member": "OsBr2 (X = Br)", "ωB97M-V": 9.34, "PBE0-D3(BJ)": 8.81, "r²SCAN-D4": 8.54, "B2GP-PLYP-D3(BJ)": 9.01, "CCSD(T)": 9.02}, {"member": "OsI2 (X = I)", "note": "ωB97M-V is 0.38 eV from CCSD(T) for this value, so the main value is unsure.", "ωB97M-V": 8.98, "PBE0-D3(BJ)": 8.41, "r²SCAN-D4": 8.29, "B2GP-PLYP-D3(BJ)": 8.54, "CCSD(T)": 8.6}, {"member": "Os(OH)2 (X = OH, hydroxo)", "note": "The lowest state of Os(OH)2⁺ at the neutral's structure differs from the neutral's by more than one electron's orbital, so a spectrum's first strong band may be another's. The quintet of Os(OH)2 lies too close to its triplet to be sure of its spin.", "ωB97M-V": 8.39, "PBE0-D3(BJ)": 8.19, "r²SCAN-D4": 8.17, "B2GP-PLYP-D3(BJ)": 8.28, "CCSD(T)": 8.31}], "agreement": {"margin": 0.05, "all methods": {"on_each_member's_sign": {"agree": 7, "disagree": 0}, "on_each_pair's_order": {"agree": 19, "disagree": 1, "too_close_to_tell": 1}}, "PBE0-D3(BJ) against ωB97M-V": {"on_each_member's_sign": {"agree": 7, "disagree": 0}, "on_each_pair's_order": {"agree": 20, "disagree": 0, "too_close_to_tell": 1}, "mean_difference": -0.223, "mean_absolute_difference_as_percent_of_the_mean_size": 2.8, "mean_absolute_difference_in_changes_between_members_as_percent_of_their_mean_size": 21.1}, "r²SCAN-D4 against ωB97M-V": {"on_each_member's_sign": {"agree": 7, "disagree": 0}, "on_each_pair's_order": {"agree": 19, "disagree": 1, "too_close_to_tell": 1}, "mean_difference": -0.276, "mean_absolute_difference_as_percent_of_the_mean_size": 3.7, "mean_absolute_difference_in_changes_between_members_as_percent_of_their_mean_size": 30.9}, "B2GP-PLYP-D3(BJ) against ωB97M-V": {"on_each_member's_sign": {"agree": 7, "disagree": 0}, "on_each_pair's_order": {"agree": 20, "disagree": 0, "too_close_to_tell": 1}, "mean_difference": -0.101, "mean_absolute_difference_as_percent_of_the_mean_size": 2.1, "mean_absolute_difference_in_changes_between_members_as_percent_of_their_mean_size": 20.2}, "CCSD(T) against ωB97M-V": {"on_each_member's_sign": {"agree": 6, "disagree": 0}, "on_each_pair's_order": {"agree": 14, "disagree": 0, "too_close_to_tell": 1}, "mean_difference": -0.177, "mean_absolute_difference_as_percent_of_the_mean_size": 2.2, "mean_absolute_difference_in_changes_between_members_as_percent_of_their_mean_size": 18.0}}}, {"quantity": "the adiabatic ionisation energy, in eV", "methods_and_checks": ["Single points in PySCF, in a triple-zeta basis with diffuse functions (quadruple zeta for CCSD(T)), on ωB97X-D3(BJ) structures, with a shared spin–orbit shift and, unless the value is vertical, zero-point energy. A member may never have been made. Each ion has the lowest form that any start reached. Other isomers weren't searched for, and may lie lower. The check that follows covers only the members that are marked as within it. On 23 measured adiabatic ionisation energies of transition metals' compounds (small oxides, carbonyls, Cp compounds and three monofluorides), ωB97M-V is off by a mean of 0.22 eV (2.9%), which passes the limit of 5% that was set beforehand, as do its trends."], "members": [{"member": "OsCp2 (X = Cp)", "ωB97M-V": 6.85, "PBE0-D3(BJ)": 6.92, "r²SCAN-D4": 6.93, "B2GP-PLYP-D3(BJ)": 7.07, "CCSD(T)": 7.07}, {"member": "OsH2 (X = H)", "ωB97M-V": 8.33, "PBE0-D3(BJ)": 8.34, "r²SCAN-D4": 8.48, "B2GP-PLYP-D3(BJ)": 8.33, "CCSD(T)": 8.3}, {"member": "OsMe2 (X = Me)", "ωB97M-V": 7.49, "PBE0-D3(BJ)": 7.38, "r²SCAN-D4": 7.4, "B2GP-PLYP-D3(BJ)": 7.51, "CCSD(T)": 7.54}, {"member": "OsF2 (X = F)", "ωB97M-V": 10.03, "PBE0-D3(BJ)": 9.84, "r²SCAN-D4": 9.76, "B2GP-PLYP-D3(BJ)": 9.94, "CCSD(T)": 9.8}, {"member": "OsBr2 (X = Br)", "ωB97M-V": 9.27, "PBE0-D3(BJ)": 8.79, "r²SCAN-D4": 8.52, "B2GP-PLYP-D3(BJ)": 8.98, "CCSD(T)": 9.01}, {"member": "OsI2 (X = I)", "ωB97M-V": 8.9, "PBE0-D3(BJ)": 8.38, "r²SCAN-D4": 8.26, "B2GP-PLYP-D3(BJ)": 8.48, "CCSD(T)": 8.56}, {"member": "Os(OH)2 (X = OH, hydroxo)", "note": "The methods disagree on the spin of Os(OH)2⁺: the quartet is lower in PBE0-D3(BJ), by up to 0.02 eV. The relaxed Os(OH)2⁺ is taken as the doublet in every method. The quintet of Os(OH)2 lies too close to its triplet to be sure of its spin.", "ωB97M-V": 8.11, "PBE0-D3(BJ)": 8.11, "r²SCAN-D4": 8.02, "B2GP-PLYP-D3(BJ)": 7.96, "CCSD(T)": 8.06}], "agreement": {"margin": 0.05, "all methods": {"on_each_member's_sign": {"agree": 7, "disagree": 0}, "on_each_pair's_order": {"agree": 19, "disagree": 1, "too_close_to_tell": 1}}, "PBE0-D3(BJ) against ωB97M-V": {"on_each_member's_sign": {"agree": 7, "disagree": 0}, "on_each_pair's_order": {"agree": 20, "disagree": 0, "too_close_to_tell": 1}, "mean_difference": -0.174, "mean_absolute_difference_as_percent_of_the_mean_size": 2.3, "mean_absolute_difference_in_changes_between_members_as_percent_of_their_mean_size": 21.2}, "r²SCAN-D4 against ωB97M-V": {"on_each_member's_sign": {"agree": 7, "disagree": 0}, "on_each_pair's_order": {"agree": 19, "disagree": 1, "too_close_to_tell": 1}, "mean_difference": -0.23, "mean_absolute_difference_as_percent_of_the_mean_size": 3.5, "mean_absolute_difference_in_changes_between_members_as_percent_of_their_mean_size": 31.1}, "B2GP-PLYP-D3(BJ) against ωB97M-V": {"on_each_member's_sign": {"agree": 7, "disagree": 0}, "on_each_pair's_order": {"agree": 21, "disagree": 0}, "mean_difference": -0.101, "mean_absolute_difference_as_percent_of_the_mean_size": 2.0, "mean_absolute_difference_in_changes_between_members_as_percent_of_their_mean_size": 19.4}, "CCSD(T) against ωB97M-V": {"on_each_member's_sign": {"agree": 7, "disagree": 0}, "on_each_pair's_order": {"agree": 21, "disagree": 0}, "mean_difference": -0.0914, "mean_absolute_difference_as_percent_of_the_mean_size": 2.0, "mean_absolute_difference_in_changes_between_members_as_percent_of_their_mean_size": 18.0}}}, {"quantity": "the adiabatic electron affinity, in eV", "methods_and_checks": ["Single points in PySCF, in a triple-zeta basis with diffuse functions (quadruple zeta for CCSD(T)), on ωB97X-D3(BJ) structures, with a shared spin–orbit shift and, unless the value is vertical, zero-point energy. A member may never have been made. Each ion has the lowest form that any start reached. Other isomers weren't searched for, and may lie lower. The check that follows covers only the members that are marked as within it. On 36 measured adiabatic electron affinities of transition metals' compounds (mostly oxides and carbonyls, with only two halides), ωB97M-V is off by a mean of 0.20 eV (9.8%), which passes the limit of 12% that was set beforehand, as do its trends."], "members": [{"member": "OsCp2 (X = Cp)", "note": "No form of OsCp2⁻ was found that holds its electron and lies less than 1 eV above OsCp2, in ωB97X-D3(BJ) and without zero-point energy."}, {"member": "OsH2 (X = H)", "ωB97M-V": 1.44, "PBE0-D3(BJ)": 1.24, "r²SCAN-D4": 1.21, "B2GP-PLYP-D3(BJ)": 1.34, "CCSD(T)": 1.43}, {"member": "OsMe2 (X = Me)", "ωB97M-V": 1.15, "PBE0-D3(BJ)": 0.97, "r²SCAN-D4": 0.86, "B2GP-PLYP-D3(BJ)": 1.02, "CCSD(T)": 1.2}, {"member": "OsF2 (X = F)", "ωB97M-V": 2.41, "PBE0-D3(BJ)": 2.26, "r²SCAN-D4": 2.37, "B2GP-PLYP-D3(BJ)": 2.44, "CCSD(T)": 2.45}, {"member": "OsBr2 (X = Br)", "note": "In r²SCAN-D4 the adiabatic affinity is above the vertical detachment energy, by up to 0.14 eV in electronic energy, which a method's own lowest structures and states couldn't give. These are single points on ωB97X-D3(BJ)'s, so at least one of the two values is poor there.", "ωB97M-V": 2.79, "PBE0-D3(BJ)": 2.78, "r²SCAN-D4": 2.98, "B2GP-PLYP-D3(BJ)": 2.85, "CCSD(T)": 2.85}, {"member": "OsI2 (X = I)", "ωB97M-V": 2.88, "PBE0-D3(BJ)": 2.82, "r²SCAN-D4": 2.84, "B2GP-PLYP-D3(BJ)": 2.88, "CCSD(T)": 2.88}, {"member": "Os(OH)2 (X = OH, hydroxo)", "note": "The spin–orbit shift, which is only rough for a transition metal's ions, is 0.32 eV for this value. The quintet of Os(OH)2 lies too close to its triplet to be sure of its spin.", "ωB97M-V": 1.46, "PBE0-D3(BJ)": 1.44, "r²SCAN-D4": 1.38, "B2GP-PLYP-D3(BJ)": 1.51, "CCSD(T)": 1.6}], "agreement": {"margin": 0.05, "all methods": {"on_each_member's_sign": {"agree": 6, "disagree": 0}, "on_each_pair's_order": {"agree": 13, "disagree": 1, "too_close_to_tell": 1}}, "PBE0-D3(BJ) against ωB97M-V": {"on_each_member's_sign": {"agree": 6, "disagree": 0}, "on_each_pair's_order": {"agree": 13, "disagree": 0, "too_close_to_tell": 2}, "mean_difference": -0.103, "mean_absolute_difference_as_percent_of_the_mean_size": 5.1, "mean_absolute_difference_in_changes_between_members_as_percent_of_their_mean_size": 11.1}, "r²SCAN-D4 against ωB97M-V": {"on_each_member's_sign": {"agree": 6, "disagree": 0}, "on_each_pair's_order": {"agree": 13, "disagree": 1, "too_close_to_tell": 1}, "mean_difference": -0.0817, "mean_absolute_difference_as_percent_of_the_mean_size": 7.2, "mean_absolute_difference_in_changes_between_members_as_percent_of_their_mean_size": 22.1}, "B2GP-PLYP-D3(BJ) against ωB97M-V": {"on_each_member's_sign": {"agree": 6, "disagree": 0}, "on_each_pair's_order": {"agree": 13, "disagree": 0, "too_close_to_tell": 2}, "mean_difference": -0.015, "mean_absolute_difference_as_percent_of_the_mean_size": 3.1, "mean_absolute_difference_in_changes_between_members_as_percent_of_their_mean_size": 10.5}, "CCSD(T) against ωB97M-V": {"on_each_member's_sign": {"agree": 6, "disagree": 0}, "on_each_pair's_order": {"agree": 13, "disagree": 0, "too_close_to_tell": 2}, "mean_difference": 0.0467, "mean_absolute_difference_as_percent_of_the_mean_size": 2.5, "mean_absolute_difference_in_changes_between_members_as_percent_of_their_mean_size": 6.9}}}, {"quantity": "the peak of the total cross section for ionisation by electrons, in Å²", "methods_and_checks": ["The binary-encounter-Bethe (BEB) model, on PySCF's Hartree–Fock orbitals with its threshold moved to DFT's ionisation energy, or on G₀W₀'s levels from ωB97X-D3(BJ). Both have core potentials beyond Ne. On 1 measured peak cross section of a transition metal's compound, BEB on Hartree–Fock's levels is off by 0.30 Å² (2.0%), but that is too few to judge."], "members": [{"member": "OsCp2 (X = Cp)", "BEB on Hartree–Fock's levels": 29.3, "BEB on G₀W₀'s levels": 33.3}, {"member": "OsH2 (X = H)", "BEB on Hartree–Fock's levels": 7.73, "BEB on G₀W₀'s levels": 8.87}, {"member": "OsMe2 (X = Me)", "BEB on Hartree–Fock's levels": 12.5, "BEB on G₀W₀'s levels": 14.8}, {"member": "OsF2 (X = F)", "BEB on Hartree–Fock's levels": 6.71, "BEB on G₀W₀'s levels": 8.24}, {"member": "OsBr2 (X = Br)", "BEB on Hartree–Fock's levels": 12.4, "BEB on G₀W₀'s levels": 14.4}, {"member": "OsI2 (X = I)", "BEB on Hartree–Fock's levels": 15.0, "BEB on G₀W₀'s levels": 17.1}, {"member": "Os(OH)2 (X = OH, hydroxo)", "note": "The quintet of Os(OH)2 lies too close to its triplet to be sure of its spin.", "BEB on Hartree–Fock's levels": 8.89, "BEB on G₀W₀'s levels": 10.8}], "agreement": {"BEB on G₀W₀'s levels against BEB on Hartree–Fock's levels": {"on_each_member's_sign": {"agree": 7, "disagree": 0}, "on_each_pair's_order": {"agree": 21, "disagree": 0}, "mean_difference": 2.14, "mean_absolute_difference_as_percent_of_the_mean_size": 16.2, "mean_absolute_difference_in_changes_between_members_as_percent_of_their_mean_size": 12.0}}}, {"quantity": "the mean static electronic polarisability, in Å³", "methods_and_checks": ["ωB97M-V without its VV10 term, in PySCF, with all electrons in x2c-TZVPPall and diffuse functions. The polarisability is the electronic part alone, from the dipole in small static fields. The check that follows covers only the members that are marked as within it. On 16 measured polarisabilities (of hydrides, halides, three metallocenes and OsO4), ωB97M-V is off by a mean of 0.31 Å³ (3.6%), which passes the limit of 6% that was set beforehand, as do its trends."], "members": [{"member": "OsCp2 (X = Cp)", "note": "It's within the check.", "ωB97M-V": 19.6}, {"member": "OsH2 (X = H)", "ωB97M-V": 6.65}, {"member": "OsMe2 (X = Me)", "ωB97M-V": 11.5}, {"member": "OsF2 (X = F)", "ωB97M-V": 5.32}, {"member": "OsBr2 (X = Br)", "ωB97M-V": 12.9}, {"member": "OsI2 (X = I)", "ωB97M-V": 17.7}, {"member": "Os(OH)2 (X = OH, hydroxo)", "note": "The quintet of Os(OH)2 lies too close to its triplet to be sure of its spin.", "ωB97M-V": 7.79}]}]}